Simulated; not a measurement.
{"formula": "Co(BF4)F", "space_group": "C2/c", "property": "surface energy and band edges", "of": {"face": "(1 1 0)", "termination": "F, with BF at 1.31 Å beneath it as cut"}, "method": {"name": "r²SCAN+U (U = 2.3 eV on Co) on a slab, with HSE06 for the band edges that are marked so", "program": "dft", "known_error": "Magnets with a gap are untested, and on ten faces of other crystals ionisation energies were on average 0.8 eV too low in r²SCAN and 0.4 eV off in HSE06, and up to 1.7 and 1.1 too low. No slab in those tests had a U."}, "notes": ["The slab was started in the crystal's magnetic order, and no other was tried at the face.", "The moments are sizes, for each element's outermost atoms, however deep those lie. Each is within a sphere whose radius is about 0.4 of its atom's shortest bond, so a change in that bond at the face changes the value by that alone.", "The cut isn't flat, but goes round some atoms.", "The cut breaks 5.5 Co–F (2.13 Å) bonds per nm², for the two new faces together.", "In the slab's middle, the orbitals that have a U started from the crystal's own filling. Near its faces they went on from a thinner slab's, which had started from that too. The free atoms were slightly shaken. The outer ions' other fillings weren't searched, and one may lie lower.", "The slab is bare and stoichiometric. A learned potential (PET-OMat) chose its cut and starting positions, from which r²SCAN+U relaxed it, with its middle held. A reconstruction may have been missed.", "The remaining notes are on the crystal's structure and ground state.", "In our tests on five chlorides and bromides, the gap in r²SCAN with a U was up to 1.5 eV too narrow. We have tested no fluoride, whose gap may be several eV too narrow.", "r²SCAN+U can choose the wrong magnetic order, or give one to a crystal that really has none."], "caution": "Some of these results are doubtful; see the notes after them.", "structure": {"cell": {"a": 6.788, "b": 8.25, "c": 7.151, "beta": 116.93}, "sites": [["Co", "4a", 0, 0, 0], ["B", "4e", 0, 0.3279, 0.25], ["F", "4e", 0, 0.9159, 0.25], ["F", "8f", 0.0903, 0.2302, 0.1478], ["F", "8f", 0.1658, 0.4259, 0.3982]], "relaxed_in": "r²SCAN+U (U = 2.3 eV on Co)", "starting_structure": "a guess, made by putting other elements into another crystal's structure, and relaxing or resizing it with learned potentials", "slab": {"atoms": 140, "thickness_A": 24.4, "surface_cell": {"a": 7.15, "b": 10.68, "gamma": 73.3}}}, "values": {"surface_energy_J_per_m2": 0.23, "ionisation_energy_eV": 8.53, "electron_affinity_eV": 4.8, "ionisation_energy_hse06_eV": 9.16, "electron_affinity_hse06_eV": 4.13, "gap_at_face_eV": 3.73, "tensile_surface_stress_averaged_over_directions_N_per_m": 0.2, "outer_atoms_move_out_from_slab_middle_A": {"F": -0.01}, "moment_within_spheres_of_topmost_atoms_μB": {"Co": 2.58}, "their_moment_within_spheres_in_the_crystal_μB": {"Co": 2.58}}, "ground_state": {"method": "r²SCAN+U", "program": "dft", "energy_above_hull_meV_per_atom": 0, "magnetic_order": "antiferromagnetic"}, "notes_on_the_results": {"notes": ["In HSE06 the crystal and the slab may have their open shells in different states, so its band edges are less sure."]}, "run_times": {"this_property": ["The learned potential PET-OMat, first guess at the structure, which DFT may not use (28 atoms): 13 s on 4 vCPUs (AMD EPYC).", "The learned potential PET-OMat, screening and relaxations of candidate slabs, 4 runs: from 92 s (at most 96 atoms, 1 face) to 13 min (at most 200 atoms, 7 faces) on 16 vCPUs (AMD EPYC), summing to 23 min.", "r²SCAN+U relaxation in a fixed cell, 9 runs (spin-polarised): from 44 s (28 atoms, 30 k-points, 5 steps) to 9.9 min (140 atoms, 6 k-points, cell with vacuum, 7 steps) on 16 vCPUs (AMD EPYC), summing to 35 min.", "r²SCAN+U single point, 12 runs (spin-polarised): from 10 s (28 atoms, 36 k-points) to 2.4 min (140 atoms, 6 k-points, cell with vacuum) on 16 vCPUs (AMD EPYC), summing to 9.6 min.", "r²SCAN+U single point with band energies, 4 runs (spin-polarised): from 8 s (28 atoms, 3×3×3 k-mesh, bands at 1 k-point) to 6.2 min (140 atoms, 6 k-points, bands at 17 k-points, cell with vacuum) on 16 vCPUs (AMD EPYC), summing to 11 min.", "r²SCAN+U single point with band energies (28 atoms, 20 k-points, bands at 1 k-point, spin-polarised): 16 s on 4 vCPUs (AMD EPYC).", "HSE06 single point with band energies (28 atoms, 20 k-points, bands at 3 k-points, spin-polarised): 52 s on 16 vCPUs (AMD EPYC).", "HSE06 single point (84 atoms, 4 k-points, spin-polarised, cell with vacuum): 4.9 h on 32 vCPUs (AMD EPYC).", "HSE06 single point, 2 runs (56 atoms, 4 k-points, spin-polarised, cell with vacuum): 91 min to 1.8 h each on 16 vCPUs (AMD EPYC).", "Together these used 232 vCPU-hours.", "These runs were for 3 cuts of its faces together."]}}